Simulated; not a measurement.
{"formula": "Ti3RuSe6", "space_group": "R-3", "property": "Mössbauer parameters", "of": {"nucleus": "99Ru"}, "method": {"name": "r²SCAN", "program": "dft", "known_error": "In our tests its isomer shifts missed 11 measured ones by 0.06 mm/s on average, of a range of 1.9."}, "notes": ["The parameters are for atoms at rest. Velocities are for the γ ray of 89.4 keV. The coupling is eQVzz, for the excited level's tabulated quadrupole moment Q of +231 mb (Stone, IAEA, INDC(NDS)-0833, 2021).", "The hyperfine field rests on the calculated magnetic order, leaves out its orbital and dipolar parts, which can be as large, and isn't given as a value. In our tests on two oxides, with parallel spins, it was 0.9 and 2.9 times the measured one.", "The isomer shift is against Ru metal, from the density at the nucleus by a straight line that is fitted to the measured shifts of 11 sites. Four of those are complex ions, which we calculated in salts of our own choice. We haven't compared this nucleus's calculated couplings with measured ones.", "The gradients are those of the magnetic state, whose order, uneven filling of the orbitals or slight distortion can give a site a gradient or an asymmetry that the structure's symmetry forbids."], "caution": "The crystal's structure or ground state is in some doubt; see the notes after the results.", "structure": {"cell": {"a": 6.182, "c": 17.818}, "sites": [["Ti", "3a", 0, 0, 0], ["Ti", "6c", 0, 0, 0.3328], ["Ru", "3b", 0, 0, 0.5], ["Se", "18f", 0.001, 0.3349, 0.5804]], "relaxed_in": "r²SCAN", "starting_structure": "a calculated one from the Alexandria database"}, "values": {"sites": {"Ru": {"isomer_shift_mm_per_s": -0.74, "quadrupole_coupling_mm_per_s": 0.12, "Vzz_1e21_V_per_m2": 1.51, "asymmetry": 0, "Vzz_axis": "along c", "contact_hyperfine_field_T": null}}}, "ground_state": {"method": "r²SCAN", "program": "dft", "energy_above_hull_meV_per_atom": 34, "magnetic_order": "ferromagnetic", "kind_of_order_is_decided_in_this_method": false}, "notes_on_the_results": {"notes": ["At Ru the calculation gives a contact hyperfine field of −3.2 T, counted as positive along the crystal's net spin moment.", "By Löwdin's projections, Ru's d orbitals hold 7.36 electrons, and dxy + dx²−y² − (dxz + dyz)/2 − dz² is +0.11, with z along the axis of Vzz. These counts move charge from anions to cations, so they compare only between sites with like neighbours, and to about 0.03 electron. A positive imbalance makes Vzz more positive, but uneven p orbitals, which aren't counted, often outweigh it.", "The remaining notes are on the crystal's structure and ground state.", "The magnetic order is undecided, since the lowest states are too close to rank with confidence. DFT often gives a metal weak moments that the real one lacks, so this one's may not be real."]}, "run_times": {"this_property": ["r²SCAN single point with electric field gradients, 2 runs (10 atoms, spin-polarised): 93 s (13×13×13 k-mesh) and 2.4 min (11×11×11 k-mesh) on 16 vCPUs.", "r²SCAN single point (10 atoms, 448 k-points, spin-polarised): 26 s on 16 vCPUs (AMD EPYC).", "Together these used 70 vCPU-minutes."]}}